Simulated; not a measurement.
{"material": "amorphous Nb₅₁Ti₄₉ oxide", "nominal_atomic_percent": {"Nb": 15.67, "O": 69.28, "Ti": 15.05}, "how_its_cells_were_made": "The learned potential PET-MAD-S 1.6 cooled 6 melts of about 102 atoms (starting temperature 3200 to 3800 K) at 71 to 83 K/ps, with its pressure corrected to DFT's, to 45% of their starting temperature, and then to 300 K in a few ps. VASP, in r²SCAN+rVV10 without spin, then relaxed each glass's atoms and volume at 0 K. Springs kept the hot anions from pairing. So fast a quench leaves more disorder than a real glass has, and the composition may really crystallise or unmix.", "cells": 6, "density": {"method": "The volume that VASP's r²SCAN+rVV10 gave after the learned potential's quench.", "known_error": "It was 4% from the measured density (root mean square) in 45 oxide glasses and dense films.", "g_per_cm3": 4.25}, "thermal_conductivity": {"method": "Calculated by the harmonic theory of Allen and Feldman, in r²SCAN+rVV10 without spin, by our plane-wave PAW DFT code. That relaxed each cell's atoms again at its volume, to 0.003 eV/Å, and found its force constants by perturbation theory, at 500 eV and Γ. They were interpolated to 4×4×4 wavevectors, with the long-ranged forces of the Born charges. A mode's diffusivity sums its couplings to the others by the heat flux, and we gave that sum's delta function a Gaussian's standard deviation of 1.1 to 1.2 meV, which is four spacings of the lower half of the modes. The modes have Bose–Einstein statistics, and the structure is frozen at every temperature. Anharmonicity, the long free paths of sound waves, any electrons' heat and a film's interfaces are left out.", "known_error": "It usually reads low, and it failed its check on films. For about 55 bulk oxide glasses at room temperature, it gave a median 0.8 of the measured value, and 0.65 to 1.1 for eight in ten. About a quarter of those were measured as diffusivities, which we multiplied by our own heat capacities. For 19 oxide and nitride films the median was 0.8 too, but that range was 0.5 to 1.6, and it predicted the changes between one laboratory's films no better than assuming none. In–Zn and In–Ga–Zn oxides read 0.45 to 0.75, and no oxide of Hf or Zr could be checked. Other temperatures are nearly unchecked, and the cold values can be much lower still, as Si₃N₄'s was at 100 K.", "numerical_tests": "In tests on three to fourteen oxide cells each, other k-points, a higher cutoff or HSE06 moved the value at 300 K by under 2%. Twice the atoms moved Al₂O₃'s by 2%, and SiO₂'s by −1 ± 8%. VASP's force constants, with our own sum, agreed within 3% in two cells.", "cautions": ["Some of these results are doubtful; see the notes after them."], "at_300_k_w_per_m_k": 0.961, "its_standard_error_over_the_cells": 0.02, "by_cell_at_300_k_w_per_m_k": {"1": 0.954, "2": 0.948, "3": 0.886, "4": 1.01, "5": 0.978, "6": 0.997}, "thermal_diffusivity_at_300_k_mm2_per_s": 0.406, "by_temperature_w_per_m_k": {"100 K": 0.461, "150 K": 0.653, "200 K": 0.79, "250 K": 0.889, "300 K": 0.961, "400 K": 1.05, "500 K": 1.11, "600 K": 1.14}, "notes_on_the_results": {"cautions": ["In cell 4, some interpolated modes away from Γ are imaginary, and are left out."]}}, "minimum_thermal_conductivity": {"method": "Cahill and Pohl's formula, for comparison, with the speeds of sound from Voigt's averages of VASP's r²SCAN+rVV10 elastic constants. For those a learned potential proposed how the ions follow a strain.", "known_error": "For about 75 oxides and nitrides, the value at 300 K was a median 1.0 times the measured one, and 0.7 to 1.6 for eight in ten. Such cells' Young's moduli average about a fifth under the measured ones, so the speeds are probably a tenth low.", "longitudinal_and_transverse_speeds_km_per_s": [5.34, 2.89], "at_300_k_w_per_m_k": 0.99, "at_high_temperature_w_per_m_k": 1.1}, "thermodynamics": {"method": "Our harmonic sums over the same r²SCAN+rVV10 modes of our DFT code, at constant volume.", "known_error": "They weren't checked against measurements. They leave out anharmonicity, expansion, the glass transition and the configurational entropy.", "heat_capacity_j_per_g_k": {"100 K": 0.215, "150 K": 0.337, "200 K": 0.432, "250 K": 0.504, "300 K": 0.557, "400 K": 0.627, "500 K": 0.667, "600 K": 0.692}, "vibrational_entropy_at_300_k_j_per_k_and_mole_of_atoms": 18.3, "zero_point_energy_mev_per_atom": 73.0}, "vibrations": {"method": "Our sums over the same harmonic r²SCAN+rVV10 modes and Allen–Feldman diffusivities of our DFT code, with the cells pooled. A participation ratio is 1 where all atoms share a mode's energy equally.", "known_error": "They weren't checked against measurements. In four cells of various glasses, VASP's wavenumbers agreed within about 5 cm⁻¹ (root mean square). So small a cell describes the lowest band poorly, and overstates a localised mode's participation ratio.", "columns": ["per cent of the modes", "their mean diffusivity in mm²/s", "per cent of the conductivity at 300 K", "their mean participation ratio at Γ", "per cent of the infrared intensity at Γ, by the Born charges of every cell"], "by_wavenumber_per_cm": {"0 to 50": [1.2, 1.146, 4.7, 0.23, 0.1], "50 to 100": [5.7, 0.626, 11.8, 0.34, 0.8], "100 to 150": [7.8, 0.521, 13.2, 0.4, 1.8], "150 to 200": [8.8, 0.459, 12.7, 0.46, 4.2], "200 to 250": [9.3, 0.429, 12.2, 0.47, 6.1], "250 to 300": [8.7, 0.407, 10.3, 0.47, 8.5], "300 to 350": [7.9, 0.351, 7.6, 0.45, 7.6], "350 to 400": [7.2, 0.307, 5.7, 0.42, 8.1], "400 to 450": [6.9, 0.289, 4.8, 0.39, 7.0], "450 to 500": [6.8, 0.282, 4.2, 0.36, 9.9], "500 to 550": [5.7, 0.275, 3.2, 0.33, 10.5], "550 to 600": [4.9, 0.268, 2.4, 0.31, 9.8], "600 to 650": [4.8, 0.28, 2.2, 0.29, 10.3], "650 to 700": [3.5, 0.23, 1.2, 0.25, 6.0], "700 to 750": [1.5, 0.244, 0.5, 0.19, 2.0], "750 to 800": [1.8, 0.359, 0.8, 0.28, 2.1], "800 to 850": [2.3, 0.381, 0.9, 0.25, 2.0], "850 to 900": [2.2, 0.363, 0.7, 0.21, 1.7], "900 to 950": [2.1, 0.328, 0.6, 0.17, 1.1], "950 to 1000": [0.9, 0.159, 0.1, 0.1, 0.4]}}, "dielectric_response": {"method": "Perturbation theory in r²SCAN+rVV10 by our DFT code, on a shifted 2×2×2 mesh, with the ions' part from the harmonic modes at Γ. One soft mode can dominate that part in a cell, so these are medians over every cell.", "known_error": "These weren't themselves checked against measurements. In 356 oxide cells both constants were a median 2% above those of a method in VASP, whose static constant erred by about 25% against measured oxides. That one was 1.6 to 1.8 times too high for five of nine films with much La or Zr, and only 0.4 to 0.6 of the four highest measured constants, those of Nb₂O₅, SrTa₂O₆, LaLuO₃ and a bismuth borate.", "electronic_dielectric_constant": 5.19, "static_dielectric_constant": 30.8, "mean_born_charges_e": {"Nb": 6.56, "O": -2.66, "Ti": 5.38}}, "run_times": ["r²SCAN+rVV10 relaxation, perturbation theory with a field and Allen–Feldman sums in our DFT code, 6 runs (101 to 104 atoms): 568 to 815 s each on 16 vCPUs (AMD EPYC, Intel Xeon)."]}